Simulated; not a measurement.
{"formula": "Fe2CoRh", "space_group": "P4/mmm", "property": "plasma frequency and Fermi velocity", "method": {"name": "r²SCAN", "program": "The DFT code and BoltzTraP2 26.3.1", "known_error": "In our tests on 28 metals, its plasma frequencies missed the measured ones by 13% in the median and were mostly too high, most of all in the magnets Fe and FeSn, at 1.7 and 2.6 times the measured."}, "notes": ["BoltzTraP2 interpolated the bands from 357 irreducible k-points. The sums over the Fermi surface are at 300 K, without spin–orbit coupling. The plasma frequency is Drude's, unscreened. All electrons are taken to have one mean free path λ, which isn't calculated. Correlations that make electrons heavier are left out.", "These are the figures of the magnetic order that is given, and can change much with that order.", "The remaining notes are on the crystal's structure and ground state.", "r²SCAN puts the magnetic metals Cr, Fe and Co too low in energy beside many of their compounds, so one that has been made can seem unstable, most of all where that element is among its competing phases.", "r²SCAN can give a metal moments that are too large, or that the real one lacks, and can choose the wrong order."], "caution": "The crystal's structure or ground state is in some doubt; see the notes after the results.", "structure": {"cell": {"a": 4.134, "c": 2.937}, "sites": [["Fe", "2e", 0, 0.5, 0.5], ["Co", "1a", 0, 0, 0], ["Rh", "1c", 0.5, 0.5, 0]], "relaxed_in": "r²SCAN", "starting_structure": "a calculated one from the Alexandria database"}, "values": {"plasma_frequency_eV": 6.26, "rms_fermi_velocity_1e5_m_per_s": 5.42, "resistivity_times_mean_free_path_1e-16_ohm_m2": 8.88, "lowest_plasma_frequency_eV": 5.97, "highest_plasma_frequency_eV": 6.4, "resistivity_times_mean_free_path_along_best_axis_1e-16_ohm_m2": 8.85, "resistivity_times_mean_free_path_along_worst_axis_1e-16_ohm_m2": 8.9, "spin_polarisation_of_current_percent": 64}, "ground_state": {"method": "r²SCAN", "program": "dft", "energy_above_hull_meV_per_atom": 36, "magnetic_order": "ferromagnetic"}, "notes_on_the_results": {"notes": ["The plasma frequency is 6.40 eV in the ab plane and 5.97 along c, with a root mean square of 6.26.", "The resistivity times λ is 8.90 × 10⁻¹⁶ Ω m² in the ab plane and 8.85 along c, with a harmonic mean of 8.88.", "The mean plasma frequency is 5.68 eV for the majority spin and 2.65 eV for the minority spin, which add in squares. In these sums the two spins have 0.15 and 0.49 states per eV and atom, with root-mean-square velocities of 10.1 and 2.62 × 10⁵ m/s. With one relaxation time, the current's spin polarisation is 64%, in favour of the majority spin.", "The remaining notes are on the crystal's structure and ground state.", "The ground state leaves out spin–orbit coupling, which is strong on Rh, and can change or remove the moments, and with them the order and any gap."]}, "run_times": {"this_property": ["r²SCAN single point with band energies (4 atoms, 4,096 k-points, bands at 150 k-points, spin-polarised): 27 s on 4 vCPUs (Intel Xeon).", "r²SCAN single point with band energies, 2 runs (4 atoms, 4,096 k-points, spin-polarised): 13 s (bands at 320 k-points) and 16 s (bands at 357 k-points) on 16 vCPUs (Intel Xeon).", "BoltzTraP2, band interpolation and Boltzmann transport, 2 runs (4 atoms, 11 bands): 22 s (357 irreducible k-points) and 24 s (150 irreducible k-points) on 4 vCPUs (AMD EPYC).", "Together these used 13 vCPU-minutes."]}}